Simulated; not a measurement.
{"fragment": "HCHO", "formula": "CH2O", "face": "TiN(100)", "about": "Part of a network of reactions for the thermal atomic layer deposition of TiN on itself. The slab was cut from the crystal at rev-vdW-DF2's lattice (a = 4.230 Å), and is 6.4 Å thick, with its lowest 50% of atoms held and N and Ti outermost. In rev-vdW-DF2 it had the lowest surface energy of 6 endings with the film's own formula, of 6 low-index faces that aren't polar, each in its smallest cell. In rev-vdW-DF2's tests of this slab with Cl, CO and an adatom, a finer k-mesh than the energies' moved an energy of adsorption by up to 0.03 eV (1.4%), a wider cell (where the site was the same) by 0.010 eV (0.5%), and more held layers by 0.12 eV (6.2%), where the percentages are of those energies' mean size. Its low work function can bring the program's warning of density in the vacuum, but 7.5 Å more vacuum moved the energies of NH₃, NH₂ and Br by under 0.001 eV (0.1% of their binding). Vibrations are taken on a rigid slab, so by the reduced mass the stretch of a bond to one of its N, other than H's, can be a quarter or more too low.", "method": "Plane-wave PAW DFT. rev-vdW-DF2 made the structures and vibrations, from starts that learned potentials proposed, and r²SCAN+rVV10, optB88-vdW and RPBE are single points on those structures. optB88-vdW is close kin to rev-vdW-DF2, so their agreement shows little, and RPBE has no dispersion, so it binds large fragments too weakly. A star marks what is adsorbed. Each fragment is alone in its cell on a clean face, where a film that grows is crowded and rough. Energies are electronic, with no zero-point energy unless they say so. The slab is Ti48N48, with its lowest 48 atoms held, in a cell of 1.07 nm² by 22.5 Å, with a dipole correction. Its k-mesh is 2×2 shifted for structures and 3×3 for energies, which are extrapolated from a Gaussian smearing of 0.2 eV. Each energy had a search for lower electronic states. rev-vdW-DF2's also tested for a magnet, and the other methods have spin only where it found one. Free molecules and solids were relaxed in rev-vdW-DF2 too, in cells and meshes of their own, and each method has one cutoff for them and the slab. Atoms count as bonded within 1.22 times the sum of their covalent radii plus 0.1 Å, and hollows of different stacking aren't told apart. Wavenumbers are with the slab held still, so by the reduced mass the stretch of a bond to one of its atoms is too low, by up to about half where that atom is much the lighter.", "search": "The learned potential PET-MAD relaxed 40 starts, which were made by docking it at random sites. It then tried 16 changes to the lowest. Another learned potential relaxed 96 more starts. DFT relaxed 4 of the proposed structures.", "known_errors": ["Against 9 binding energies of H, O and small molecules on Ru, Rh and Ir, derived from measurements, the mean absolute error was 0.33 eV (29% of the mean size) in rev-vdW-DF2, 0.49 (43%) in r²SCAN+rVV10, 0.33 (29%) in optB88-vdW and 0.29 (25%) in RPBE. In rev-vdW-DF2, all of them were too strong. RPBE's error is mostly that of NH₃ and two alkanes, which it binds too weakly or not at all. In rev-vdW-DF2, 7 differences between them of over 0.2 eV (0.61 on average) were 25% off, and 100% had the right sign. So rev-vdW-DF2 missed our pass mark (0.2 eV and 25%, with differences under 50% off and 85% right in sign). Trends between faces are barely tested. No measured case had a halogen, a precursor or a large ligand, or was on Mo or a compound.", "A random 75 early fragments were searched again, about three times as hard and from another seed. In rev-vdW-DF2 that found a state over 0.1 eV lower (3% of a mean formation energy) in 6 of them, by at most 0.8 eV. The larger ones among them had had about 50 to 65 starts on PET-MAD, where later ones have 112."], "adsorption_energy_eV": {"reaction": "HCHO(g) → HCHO*", "rev-vdW-DF2": -1.28, "r²SCAN+rVV10": -1.66, "optB88-vdW": -1.4, "RPBE": -0.69, "range": "0.97 eV, 77% of their mean size (0.38 eV without RPBE)", "signs": "agree"}, "formation_energy_eV": {"reaction": "CH4(g) + H2O(g) → HCHO* + 2 H2(g)", "rev-vdW-DF2": 1.06, "r²SCAN+rVV10": 0.95, "optB88-vdW": 0.86, "RPBE": 1.68, "range": "0.82 eV, 72% of their mean size (0.20 eV without RPBE)", "signs": "agree"}, "desorption": {"about": "Whole, by detailed balance with an ideal gas, assuming that every collision sticks with no barrier, on 15 sites a nm². It may react sooner. The adsorbate's atoms vibrate harmonically on a rigid slab, with imaginary modes and those under 50 cm⁻¹ raised to that, which understates the entropy of what is loosely bound.", "°C": [200, 300, 400], "rev-vdW-DF2_zero_point_change_on_adsorbing_eV": 0.06, "free_energy_of_adsorption_at_10_Pa_eV": {"rev-vdW-DF2": [0.0, 0.26, 0.51], "r²SCAN+rVV10": [-0.38, -0.12, 0.13], "optB88-vdW": [-0.12, 0.14, 0.39], "RPBE": [0.59, 0.84, 1.1]}, "log10_rate_constant_per_s": {"rev-vdW-DF2": [4.2, 6.4, 7.9], "r²SCAN+rVV10": [0.1, 3.0, 5.1], "optB88-vdW": [2.9, 5.3, 7.0], "RPBE": [10.4, 11.5, 12.3], "range": [10.3, 8.5, 7.2], "range_without_RPBE": [4.1, 3.4, 2.8]}}, "in_rev-vdW-DF2": {"bonded": "C to 1 Ti; O to 1 Ti", "bonds_to_the_slab_Å": {"C1–Ti(s)": [2.25], "O4–Ti(s)": [1.83]}, "own_bonds_Å": {"C1–H2": 1.11, "C1–H3": 1.11, "C1–O4": 1.43}, "bader_charge_e": -0.94, "bader_charges_e": {"C1": 0.14, "H2": -0.02, "H3": -0.02, "O4": -1.03}, "work_function_eV": {"clean": 3.17, "with_it": 3.73}, "d_band_centre_of_the_bonded_atoms_when_clean_eV": 0.79, "largest_move_of_a_slab_atom_Å": 0.34, "wavenumbers_cm-1": "151 217 223 372 482 507 860 1096 1136 1383 2845 2899", "poses_and_their_eV_above_it_on_the_structures_mesh": [["C to 1 Ti; O to 1 Ti", 0.0], ["C to 1 N and 2 Ti; H to 1 Ti; O to 1 Ti", 0.3], ["O to 1 Ti", 0.31]], "structure_Å": "C1 0.00 0.00 2.10; H2 -0.59 0.73 2.69; H3 0.90 -0.26 2.69; O4 -0.78 -1.18 1.91; Ti(s) 0.52 0.78 0.05; Ti(s) -1.13 -1.70 0.19"}, "run_times": ["a search for a fragment's poses with the learned potential PET-MAD (100 atoms): 212 s on 16 vCPUs (Intel Xeon).", "relaxations with a learned potential, and not DFT (100 atoms): 14 s on one shared H100.", "rev-vdW-DF2 relaxation of a slab, 5 runs (96 to 100 atoms): 56 to 638 s each on 16 vCPUs (AMD EPYC, Intel Xeon).", "rev-vdW-DF2 single point on a slab, with a search for lower electronic states, 3 runs (96 to 100 atoms): 50 to 1,010 s each on 16 vCPUs (AMD EPYC, Intel Xeon).", "r²SCAN+rVV10 single point on a slab, with a search for lower electronic states, 2 runs (96 to 100 atoms): 131 to 137 s each on 16 vCPUs (AMD EPYC).", "optB88-vdW single point on a slab, with a search for lower electronic states, 2 runs (96 to 100 atoms): 51 to 105 s each on 16 vCPUs (AMD EPYC, Intel Xeon).", "RPBE single point on a slab, with a search for lower electronic states, 2 runs (96 to 100 atoms): 47 to 86 s each on 16 vCPUs (Intel Xeon).", "rev-vdW-DF2 force constants of an adsorbate by finite differences in the DFT code (100 atoms): 377 s on 16 vCPUs (Intel Xeon)."]}